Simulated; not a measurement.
{"formula": "NaNO2", "space_group": "Imm2", "property": "the electronic and static permittivities, Born charges and optical vibrations at Γ", "method": {"name": "the dielectric response, starting from the crystal as relaxed in PBE+D3", "program": "our DFT code", "run_in": "PBE+D3", "as_run": ["Our DFT code calculated the response to a field and the vibrations at Γ by perturbation theory in PBE+D3, for the relaxed crystal."], "by_quantity": ["birefringence: PBE+D3, of the electrons alone, at long wavelengths; in size", "refractive index: PBE+D3, of the electrons alone, at long wavelengths"], "in_general": "Perturbation theory gives the electronic permittivity and, except in most magnets, the Born charges. Where it can't take the ground state's functional, another stands in. Harmonic vibrations give the ions' part. Against measurements, r²SCAN's electronic permittivity was typically 5% off (HSE06's 2%), at worst 31% high or 66% low, and the top frequency 3%. Across 120 crystals, r²SCAN's static permittivity was typically 4% off below 20, and 21% above. Our DFT code gives the electrons' response and force constants. A repeat uses VASP. Our own scripts take slopes where runs give only forces or Berry phases, impose symmetry and sum rules, find the modes, and apply Gonze and Lee's formulas."}, "notes": ["Our DFT code calculated the response to a field and the vibrations at Γ by perturbation theory in PBE+D3, for the relaxed crystal."], "structure": {"cell": {"a": 3.537, "b": 5.437, "c": 5.546}, "sites": [["Na", "2a", 0, 0, 0], ["N", "2a", 0, 0, 0.4623], ["O", "4d", 0, 0.1955, 0.5861]], "relaxed_in": "PBE+D3", "starting_structure": "a measured one from the Crystallography Open Database"}, "values": {"electronic_permittivity": 2.25, "static_permittivity": 4.9, "refractive_index": 1.5, "birefringence": 0.305, "lowest_optical_vibration_at_Γ_in_cm⁻¹": 133, "highest_vibration_at_Γ_without_the_longitudinal_shift_in_cm⁻¹": 1321, "highest_vibration_at_Γ_with_the_longitudinal_shift_in_cm⁻¹": 1333}, "notes_on_the_results": {"notes": ["Electronic permittivity ε∞, with the ions held: 1.84 along a, 2.76 along b and 2.14 along c, with a mean of 2.25. Well below the gap and above the vibrations, the mean gives a refractive index of 1.500, and the birefringence is 0.305.", "Born charges in e, as means over directions: Na +1.11, N +0.86 (principal values −0.13, +0.16 and +2.56), O −0.99 (principal values −2.03, −0.48 and −0.46). For a shift and a field along c they are +1.08, +0.16 and −0.62.", "Static permittivity, with the ions free and the cell held: 4.34 along a, 6.54 along b and 3.81 along c, with a mean of 4.90. Of the 2.65 that the ions add to the mean, 0.76 comes from the vibration at 154 cm⁻¹ (kinetic energy 62% Na, 27% N and 11% O), 0.63 from that at 199 cm⁻¹ (55% O and 45% Na) and 0.55 from that at 208 cm⁻¹ (67% Na and 24% O). The polar vibrations' mean frequency, weighted by what each adds and taken over inverse squares, is 183 cm⁻¹.", "Optical vibrations at Γ, without the longitudinal shift, in cm⁻¹: 133, 154*, 159*, 199*, 208*, 252*, 814*, 1203*, 1321*. Those marked * are infrared-active. The lowest one's kinetic energy is 100% O, and the highest one's 53% N and 47% O. With the field that a long polar wave brings, the highest frequency in any direction is 1333 cm⁻¹, and that vibration's kinetic energy is 60% N and 40% O."]}, "run_times": {"this_calculation": ["Our DFT code, PBE+D3 DFPT Γ-point phonons, permittivity and Born charges with their ground state (4 atoms, 288 k-points, 768-point k-mesh for the field's response in a reduced basis): 57 s on 4 vCPUs (Intel Xeon)."]}}